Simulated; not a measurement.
{"formula": "TaNb6Pd", "space_group": "I4/mmm", "property": "orbital make-up of the electronic states", "method": {"name": "r²SCAN, with Löwdin's projections of the states", "program": "our DFT code", "known_error": "In our tests on 61 crystals, our DFT code and VASP agreed within 0.05 eV on a centre and 1 point on a share nine times in ten, but another choice of orbitals often changes a share by 10 to 60% of itself, and typically moves a centre by 0.1 eV, or by 0.3 for an early metal's d and 0.7 for a metal's p."}, "notes": ["Our DFT code projects the states on free atoms' orbitals, made orthogonal by Löwdin's method, and our own script averages over energy, so counts and shares are approximate.", "A shell's centre is the mean energy of the middle 80% of its filled states, over all its element's atoms, and its marks are the means around their 10% and 90% points. Its count includes its share of the bonds, so a formally empty shell has one too.", "Energies are from the Fermi level, and states are counted down to −12 eV, or −17 for Ta 5d and Nb 4d. A shell may have gaps between its marks, so its centre is a mean and needn't be a level. Weight in a distant band can pull a mark far out, and the centre too.", "Densities of states are of both spins, and are converged to about 5%, except beside narrow peaks and in dips. Those at the Fermi level are averaged over about 0.1 eV, so beside a steep edge they take in its tail.", "The rest of the states lies in shells that aren't named, such as most elements' outer s, or in no orbital, as between the atoms. Most metals' empty p shells aren't projected on, so their neighbours' counts and shares take in part of that weight.", "These states are calculated without spin–orbit coupling, which would split Ta 5d."], "values": {"filled_shells": {"Ta 5d": {"electrons_per_atom": 4.0, "centre_eV": -1.75, "lower_mark_eV": -3.9, "upper_mark_eV": -0.4}, "Nb 4d": {"electrons_per_atom": 4.2, "centre_eV": -1.93, "lower_mark_eV": -3.9, "upper_mark_eV": -0.5}, "Pd 4d": {"electrons_per_atom": 9.1, "centre_eV": -3.93, "lower_mark_eV": -4.6, "upper_mark_eV": -2.0}}, "states_at_the_fermi_level_per_eV_per_atom": 0.75, "mean_states_per_eV_per_atom_in_ranges_from_the_fermi_level": {"−1.5 to 0 eV": 1.21, "−0.3 to 0 eV": 0.82, "0 to 0.3 eV": 0.8, "0 to 1.5 eV": 0.79}, "shares_at_the_fermi_level_percent": {"Nb 4d": 67, "Ta 5d": 15, "Pd 4d": 4, "the rest": 14}, "states_at_the_fermi_level_per_eV_per_atom_of_its_element": {"Ta 5d": 0.87, "Nb 4d": 0.66, "Pd 4d": 0.26}}, "structure": {"cell": {"a": 4.64, "c": 13.084}, "sites": [["Ta", "2a", 0, 0, 0], ["Nb", "4e", 0, 0, 0.2449], ["Nb", "8g", 0, 0.5, 0.1259], ["Pd", "2b", 0, 0, 0.5]], "relaxed_in": "r²SCAN", "starting_structure": "a calculated one from the Alexandria database"}, "ground_state": {"method": "r²SCAN", "program": "our DFT code", "energy_above_hull_meV_per_atom": 50, "magnetic_order": "none"}, "notes_on_the_results": {"notes": ["Within 1.5 eV of the Fermi level the density of states, per eV and atom and averaged over about 0.1 eV, is highest (1.59) at −0.95 eV. It stays above half of that from −2.12 to −0.12 eV, which reaches beyond those 1.5 eV. Within 1.5 eV of the Fermi level it is lowest (0.34) at +1.05 eV."]}, "run_times": {"this_property": ["Our DFT code, r²SCAN single point with density of states (8 atoms, 8×8×8 k-mesh, 15×15×15 k-mesh for the density of states): 18 s on 16 vCPUs (AMD EPYC)."]}}